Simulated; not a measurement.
{"formula": "BiGaTeO6", "space_group": "P312", "property": "Pockels effect", "method": {"name": "r²SCAN perturbation theory for χ⁽²⁾, the Raman tensors, the Born charges and the vibrations at Γ, in a clamped cell at 0 K and at low optical frequency", "program": "The DFT code, with our own scripts for combining those by Veithen, Gonze and Ghosez's formula", "known_error": "In our tests on ten bulk crystals with gaps over 1.5 eV in r²SCAN, a main entry was typically 16% from the measured one and 0.6 to 1.3 times it, but three or four times off against films of AlN and GaN, and other entries were rougher."}, "notes": ["r is in Voigt's notation, with x along a and z along c. Symmetry gives the entries that aren't listed, and all change sign in the inverted crystal.", "Each largest value is over all polarisations of the light and directions of the field. The field's sense, which isn't given, is the one that makes r positive, and its parts' signs follow that.", "A field E changes the refractive index n by −n³rE/2.", "A direction in square brackets is a lattice vector's.", "The tests that give the known error had no compound of Bi.", "The values leave out spin–orbit coupling.", "The remaining notes are on the crystal's structure and ground state.", "With spin–orbit coupling a gap in r²SCAN is usually too narrow, so it needn't be nearer the real one than the gap without."], "values": {"largest_r_pm_per_V": 1.96, "largest_n3r_pm_per_V": 19.7, "largest_n3r_over_the_permittivity_along_the_field_pm_per_V": 0.91, "of_the_largest_r": {"light_polarised": "at θ = 69° from z and φ = 60° from x", "field": "along [1 −1 0]", "electrons_part_pm_per_V": 0.18, "ions_part_pm_per_V": 1.78, "clamped_permittivity_along_the_field": 21.6, "vibrations_that_give_most": [{"frequency_cm-1": 102, "part_pm_per_V": 1.25, "kinetic_energy": "58% on Bi, 16% on Te, 16% on O and 10% on Ga"}, {"frequency_cm-1": 384, "part_pm_per_V": 0.58, "kinetic_energy": "80% on O and 20% on Te"}]}, "r_pm_per_V": {"r22": 1.67, "r41": -0.76}, "electrons_parts_pm_per_V": {"r22": 0.21, "r41": 0.0}, "ions_parts_pm_per_V": {"r22": 1.46, "r41": -0.76}, "refractive_indices_for_light_polarised": {"across c": 2.154, "along c": 2.168}}, "structure": {"cell": {"a": 5.163, "c": 5.01}, "sites": [["Bi", "1a", 0, 0, 0], ["Ga", "1d", "1/3", "2/3", 0.5], ["Te", "1f", "2/3", "1/3", 0.5], ["O", "6l", 0.3741, 0.0073, 0.2854]], "relaxed_in": "r²SCAN", "starting_structure": "a calculated one from the Open Quantum Materials Database"}, "ground_state": {"method": "r²SCAN", "program": "dft", "energy_above_hull_meV_per_atom": 0, "magnetic_order": "none"}, "notes_on_the_results": {"notes": ["The electrons' response keeps r²SCAN's own gap, which is about 3.3 eV on its k-mesh, though a mesh can miss the band edges. The cell is clamped, as above its acoustic resonances, so the part that a piezoelectric strain adds is left out.", "The product n³r is largest for about the same light and field as r.", "The ratio of n³r to the clamped permittivity along the field is largest for about the same light and field as r.", "The remaining notes are on the crystal's structure and ground state.", "Without spin–orbit coupling, a wide gap in r²SCAN of an oxide of Bi is typically within about 10% of the measured edge of absorption."]}, "run_times": {"this_property": ["r²SCAN DFPT Raman tensors and χ⁽²⁾ with their ground state (9 atoms, 3×3×3 k-mesh, 7×7×7 k-mesh for the density and further k-points of its own for the field's response): 39 s on 16 vCPUs (AMD EPYC).", "r²SCAN DFPT Γ-point phonons, permittivity and Born charges with their ground state (9 atoms, 96 k-points, 96-point k-mesh for the density and further k-points of its own for the field's response): 17 s on 16 vCPUs (AMD EPYC).", "Together these used 15 vCPU-minutes."]}}